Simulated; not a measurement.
{"formula": "Sr3ZnTa2O9", "space_group": "P-3m1", "property": "refractive index and optical absorption", "method": {"name": "r²SCAN by independent particles, moved to HSE06's gap, without excitons, local fields, phonons or spin–orbit coupling", "program": "dft", "known_error": "In our tests on 54 crystals with direct gaps over 1.2 eV, it missed the refractive index measured below the gap by 3% on average, while Abbe numbers were about a quarter too high, and absorption near the edge was often only half the measured."}, "notes": ["The onsets share the error of HSE06's gap. In our tests on 35 oxides of early transition metals to which it gave over 4 eV, HSE06's gap was always wider than the measured one, mostly an edge of absorption, by 1.0 eV on average.", "Coordinates of k are in the reciprocal axes of the conventional cell.", "The remaining notes are on the crystal's structure and ground state.", "In a wide-gap oxide of Ti, V, Nb, Ta, Mo or W, the gap in r²SCAN is typically 0 to 15% below the measured edge of absorption, by our tests.", "With spin–orbit coupling a gap in r²SCAN is usually too narrow, so it needn't be nearer the real one than the gap without."], "caution": "Some of these results are doubtful; see the notes after them.", "structure": {"cell": {"a": 5.668, "c": 6.978}, "sites": [["Sr", "1a", 0, 0, 0], ["Sr", "2d", "1/3", "2/3", 0.34], ["Zn", "1b", 0, 0, 0.5], ["Ta", "2d", "1/3", "2/3", 0.8228], ["O", "3e", 0.5, 0, 0], ["O", "6i", 0.1699, 0.8301, 0.6738]], "relaxed_in": "r²SCAN", "starting_structure": "a calculated one from the Materials Project"}, "values": {"refractive_index_at_long_wavelengths": 2.0, "electronic_permittivity": 4.0, "refractive_index_at_589_nm": 2.04, "refractive_index_at_589_nm_by_polarisation": {"across c": 2.04, "along c": 2.03}, "birefringence_at_long_wavelengths": 0.013, "birefringence_at_589_nm": 0.014, "abbe_number": 38, "onset_of_direct_absorption_at_1_per_μm_eV": 5.32, "onset_above_band_gap_eV": 0.32, "onset_of_direct_absorption_at_10_per_μm_eV": 5.58, "direct_absorption_at_589_nm_per_μm": 0, "efficiency_of_an_ideal_solar_cell_0.5_μm_thick_by_direct_absorption_percent": 0.0}, "ground_state": {"method": "r²SCAN", "program": "dft", "energy_above_hull_meV_per_atom": 0, "magnetic_order": "none"}, "notes_on_the_results": {"notes": ["Every transition is moved up by 1.09 eV, which makes the least direct gap 5.29 eV, as in HSE06. The band gap in HSE06 is 5.00 eV, and without phonons nothing is absorbed between the two.", "The transition across r²SCAN's least direct gap, at a point near k = (0.09, 0, 0.26), is weak: its Kane energy 2|p|²/m is 0.12 eV, as a mean over polarisations (0.18 across c and 0.00 along c). The first transition at that point whose mean Kane energy is 1 eV or more lies 1.31 eV higher.", "The polarisations' onsets lie close together: their spread, from where one reaches 1 per μm to where all do, is 0.04 eV.", "Up to 12 eV, the mean ε₂, smoothed, has peaks of 6.3 at 7.1 eV, 6.2 at 7.7 eV, 4.7 at 9.7 eV and 5.0 at 10.8 eV.", "Spin–orbit coupling, which is left out, narrows the least direct gap by 0.07 eV, and may move the onsets by as much."]}, "run_times": {"this_property": ["HSE06 single point with band energies (15 atoms, 36 k-points, bands at 4 k-points): 32 s on 16 vCPUs (AMD EPYC).", "r²SCAN single point with independent-particle optics, 2 runs (15 atoms, 100 k-points): 10 s (1 k-point for the optics, 51 empty bands) and 5.0 min (69 empty bands) on 4 vCPUs (AMD EPYC).", "Together these used 29 vCPU-minutes."]}}